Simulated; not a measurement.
{"reaction": "FeBr2 → FeBr + Br", "what": "Loss of Br from iron dibromide as a radical, in the gas", "about": "Each species is calculated as one uncharged molecule in vacuum, in its lowest form found, whatever its form in a real solid, liquid or vapour. Molecules are chosen to fill series, and some have never been made.", "series": ["Loss of Br from MBr2 as a radical, in the gas", "Loss of X from FeX2 as a radical, in the gas", "Loss of Br from FeBrₙ as a radical, in the gas"], "method": {"program": "The DFT code, in Gaussian basis sets, with all electrons and scalar relativity (X2C).", "structures": "Shapes, conformers and spins were searched with the learned potential OrbMol-v2. The lowest few of each spin were then relaxed in PBE0-D3(BJ), which also gave the harmonic vibrations. That used x2c-TZVPPall on C and H, and the energies' basis on other atoms.", "energies": "Single points on those structures, each with a search for lower electronic states, in x2c-TZVPPall (quadruple zeta from K on) with added diffuse functions, and with no counterpoise correction. Open shells are unrestricted, and so is a singlet where that lowers it. Each species has the spin that is lowest in ωB97M-V, which is the main method. ωB97M(2) is a double hybrid. Its second-order term can fail badly for a partly filled d shell, above all in the first row.", "CCSD(T)": "On restricted Hartree–Fock orbitals, in x2c-TZVPPall, plus MP2's change on going to x2c-QZVPPall with added diffuse functions. Hf to Hg instead have cc-pwCVTZ-PP and cc-pwCVQZ-PP, with core potentials. The valence is correlated, with any shells just under it, and the rest is frozen. It isn't extrapolated to a complete basis.", "thermal_terms": "An ideal gas at 1 bar, of rigid rotors with PBE0-D3(BJ)'s unscaled harmonic vibrations. The entropy of modes under about 100 cm⁻¹ is damped by Grimme's formula. Only one conformer counts, so entropies and free energies of floppy molecules are rough. All the methods share these terms, and the spin–orbit shift.", "charges_and_bond_orders": "Intrinsic charges and spin populations come from the DFT code's own form of intrinsic atomic orbitals, and bond orders are Wiberg–Mayer indices in similar orbitals.", "spin_orbit_coupling": "Only degenerate radicals' first-order lowering is counted, from their PBE0 orbitals, or for a free atom from the DFT code's built-in PBE atom."}, "check_against_measurements": "On 30 measured transition metals' bond enthalpies (nearly all to F, Cl or methyl, and none of them to Zr or Hf), ωB97M-V is off by a mean of 18 kJ/mol (4.8%), and passes the marks that were set beforehand. Its changes between like molecules are 23% off, and 47 of the 49 clear ones have the right sign. The other methods' mean errors are PBE0-D3(BJ) 3.7%, r²SCAN-D4 6.2%, ωB97M(2) 5.3%, CCSD(T) 3.8% on 25. CCSD(T)'s leaves out 1 case with a free Cu atom or opposed spins, withheld by a rule made after this check showed that such values can be far off.", "check_of_the_search": "Of 139 random reactions that were searched again, with 2.5 times the effort and other random starts, 0 of 263 species and 2 of 32 saddles came out over 4 kJ/mol lower. The largest fall in a barrier was 41 kJ/mol (13%). The reaction enthalpies moved by a mean of 0.1 kJ/mol (0.04%). That leaves out 1 whose repeat hadn't ended.", "doubts": ["Some of these results are doubtful; see the notes after them."], "products_less_reactants": {"enthalpy_at_298_K_kJ_per_mol": {"ωB97M-V": 381.6, "PBE0-D3(BJ)": 407.5, "r²SCAN-D4": 408.9, "ωB97M(2)": 395.2, "CCSD(T)": 431.7}, "agreement": "The 5 values agree on its sign. They span 50 kJ/mol, or 13% of ωB97M-V's.", "its_parts_kJ_per_mol": {"ωB97M-V electronic energy": 398.8, "spin–orbit shift": -15.2, "PBE0-D3(BJ) zero-point energy": -2.6, "heating to 298 K": 0.6}, "PBE0-D3(BJ)_entropy_at_298_K_J_per_mol_K": 124, "ωB97M-V_Gibbs_energy_at_1_bar_kJ_per_mol": {"298 K": 344, "500 K": 318, "700 K": 291}, "D3(BJ)_dispersion's_part_of_PBE0's_value_kJ_per_mol": 4.1}, "the_broken_bond_in_PBE0-D3(BJ)": {"ligand": "Br", "distances_Å": {"Fe–Br": 2.271}, "bond_order": 0.67, "relaxed_force_constant_N_per_m": 207, "ligand's_intrinsic_charge_e": -0.59, "ligand's_Bader_charge_e": -0.58, "electronic_energy_to_part_the_unrelaxed_fragments_kJ_per_mol": 425, "their_relaxation_afterwards_kJ_per_mol": {"the rest": 0, "the ligand": 0}}, "ceilings_on_the_rate": {"method": "A rough ceiling, as no path was searched: the equilibrium constant, times the rate at which the two products would rejoin if every collision of hard spheres 5 Å across did so, and at most kT/h. A barrier to rejoining, a change of spin or the need to line up makes the real rate lower, perhaps by powers of ten. It's the forward rate alone, in the high-pressure limit, so a small molecule at a reactor's pressure can be far slower, and a surface far faster. The rates aren't checked against measurements, and an error of 10 kJ/mol changes one 8-fold at 300 °C. The methods share their entropies, whose error can be tenfold too, and isn't in the spread.", "200 °C": {"log10_of_the_rate_per_s": {"ωB97M-V": -25.7, "PBE0-D3(BJ)": -28.6, "r²SCAN-D4": -28.8, "ωB97M(2)": -27.3, "CCSD(T)": -31.3}, "spread_across_methods_in_powers_of_ten": 5.5, "in_ωB97M-V": {"set_by": "the products' parting", "ΔH_kJ_per_mol": 381, "log10_of_the_prefactor_of_exp(−ΔH/RT)_per_s": 16.3}}, "300 °C": {"log10_of_the_rate_per_s": {"ωB97M-V": -18.4, "PBE0-D3(BJ)": -20.7, "r²SCAN-D4": -20.9, "ωB97M(2)": -19.6, "CCSD(T)": -22.9}, "spread_across_methods_in_powers_of_ten": 4.6, "in_ωB97M-V": {"set_by": "the products' parting", "ΔH_kJ_per_mol": 381, "log10_of_the_prefactor_of_exp(−ΔH/RT)_per_s": 16.3}}, "400 °C": {"log10_of_the_rate_per_s": {"ωB97M-V": -13.2, "PBE0-D3(BJ)": -15.2, "r²SCAN-D4": -15.3, "ωB97M(2)": -14.3, "CCSD(T)": -17.1}, "spread_across_methods_in_powers_of_ten": 3.9, "in_ωB97M-V": {"set_by": "the products' parting", "ΔH_kJ_per_mol": 380, "log10_of_the_prefactor_of_exp(−ΔH/RT)_per_s": 16.3}}}, "species": [{"species": "FeBr2", "name": "iron dibromide", "formula": "Br2Fe", "spin": "quintet", "⟨S²⟩_in_ωB97M-V": 6.011, "spins_tried": ["singlet", "triplet", "quintet"], "starts_relaxed": {"by the learned potential": 22, "by DFT, until clearly higher": 10}, "in_PBE0-D3(BJ)": {"bonds_to_the_centre": [{"ligand": "Br", "count": 2, "distances_Å": {"Fe–Br": 2.271}, "bond_order": 0.67, "relaxed_force_constant_N_per_m": 207, "ligand's_intrinsic_charge_e": -0.59}], "angles_degrees": {"Br–Fe–Br": [180]}, "centre's_charge_e": {"intrinsic": 1.18, "Bader": 1.17}, "centre's_intrinsic_spin_population": 3.81, "dipole_moment_D": 0.0, "highest_filled_level_eV": -8.31, "orbital_gap_eV": 4.66, "zero_point_energy_kJ_per_mol": 4.5, "entropy_at_298_K_J_per_mol_K": 311, "strongest_harmonic_infrared_bands_[cm⁻¹,km/mol]": [[404, 112]], "atoms_Å": "Fe 0.000 0.000 0.000; Br 2.124 -0.193 0.780; Br -2.123 0.194 -0.780"}}, {"species": "FeBr", "name": "iron monobromide", "formula": "BrFe", "spin": "quartet", "⟨S²⟩_in_ωB97M-V": 4.001, "spins_tried": ["doublet", "quartet", "sextet"], "electronic_energies_of_other_low_spins_over_this_one_kJ_per_mol": {"sextet": {"ωB97M-V": 17.1, "PBE0-D3(BJ)": -15.2, "r²SCAN-D4": -7.4, "ωB97M(2)": 1.2}}, "starts_relaxed": {"by the learned potential": 26, "by DFT, until clearly higher": 3}, "in_PBE0-D3(BJ)": {"bonds_to_the_centre": [{"ligand": "Br", "count": 1, "distances_Å": {"Fe–Br": 2.243}, "bond_order": 0.81, "relaxed_force_constant_N_per_m": 188, "ligand's_intrinsic_charge_e": -0.54}], "centre's_charge_e": {"intrinsic": 0.54, "Bader": 0.56}, "centre's_intrinsic_spin_population": 2.93, "dipole_moment_D": 4.33, "highest_filled_level_eV": -5.58, "orbital_gap_eV": 2.36, "zero_point_energy_kJ_per_mol": 1.9, "entropy_at_298_K_J_per_mol_K": 260, "strongest_harmonic_infrared_bands_[cm⁻¹,km/mol]": [[311, 12]], "atoms_Å": "Fe 0.000 0.000 0.000; Br 0.544 0.680 2.067"}}, {"species": "Br", "name": "bromine atom", "formula": "Br", "smiles": "[Br]", "spin": "doublet", "⟨S²⟩_in_ωB97M-V": 0.752}], "notes_on_the_results": {"doubts": ["ωB97M-V's reaction energy is 50 kJ/mol below CCSD(T)'s 449 (both electronic), so the main value is unsure.", "The methods disagree on the spin of FeBr: the sextet is lower in PBE0-D3(BJ) and r²SCAN-D4. Every value is for the quartet.", "CCSD(T) is unsure for FeBr, whose T1 diagnostic is 0.105."]}, "run_times": ["search over shapes, conformers and spins, with the learned potential OrbMol-v2, 2 runs (2 to 3 atoms): 9 to 11 s each on 4 vCPUs (AMD EPYC, Intel Xeon).", "PBE0-D3(BJ) relaxations and vibrations, in the DFT code, 3 runs (1 to 3 atoms): 7 to 3,203 s each on 4 vCPUs (AMD EPYC, Intel Xeon).", "single points in four functionals, with PBE0's charges and bond orders, in the DFT code, 4 runs (1 to 3 atoms): 12 to 346 s each on 4 vCPUs (AMD EPYC, Intel Xeon).", "CCSD(T) in a triple-zeta basis, and MP2 in a quadruple-zeta one, in the DFT code (3 atoms): 132 s on 8 vCPUs (AMD EPYC).", "CCSD(T) in a triple-zeta basis, and MP2 in a quadruple-zeta one, in the DFT code, 2 runs (1 to 2 atoms): 4 to 76 s each on 4 vCPUs (AMD EPYC).", "PBE0-D3(BJ) single points of the two unrelaxed fragments, in the DFT code (2 atoms): 19 s on 4 vCPUs (AMD EPYC)."]}